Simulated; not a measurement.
{"formula": "Ti6ZnC", "space_group": "R-3", "property": "electric field gradients and quadrupole couplings", "method": {"name": "r²SCAN", "program": "dft", "known_error": "In our tests on 74 crystals, none a known magnet or with a U, 83 quadrupole couplings lay typically 10% from the measured ones, but small ones can be far off, and in four salts with nearly degenerate d orbitals Fe's Mössbauer splittings were mostly 1.6 to 3 times too large."}, "notes": ["The gradients are for atoms at rest. Vzz is the tensor's principal value of largest size. A coupling is the size of eQVzz/h, for the isotope's tabulated quadrupole moment Q (Stone, IAEA, INDC(NDS)-0833, 2021).", "The gradients are those of the magnetic state, whose order, uneven filling of the orbitals or slight distortion can give a site a gradient or an asymmetry that the structure's symmetry forbids. Where it makes a site's atoms differ, the largest is given. An NQR line leaves out the hyperfine field of that order, which would split it."], "caution": "Some of these results are doubtful; see the notes after them.", "structure": {"cell": {"a": 7.79, "c": 7.092}, "sites": [["Ti", "18f", 0.0666, 0.2431, 0.6677], ["Zn", "3a", 0, 0, 0], ["C", "3b", 0, 0, 0.5]], "relaxed_in": "r²SCAN", "starting_structure": "a calculated one from the Alexandria database"}, "values": {"sites": {"Ti": {"Vzz_1e21_V_per_m2": -5.03, "asymmetry": 0.18, "isotope": "49Ti", "quadrupole_coupling_size_MHz": 30.0, "highest_NQR_line_MHz": 6.42}, "Zn": {"Vzz_1e21_V_per_m2": 0.45, "asymmetry": 0.0, "Vzz_axis": "along c", "isotope": "67Zn", "quadrupole_coupling_size_MHz": 1.32, "highest_NQR_line_MHz": 0.395}, "C": {"Vzz_1e21_V_per_m2": -0.11, "asymmetry": 0.0}}}, "ground_state": {"method": "r²SCAN", "program": "dft", "energy_above_hull_meV_per_atom": 100, "magnetic_order": "ferromagnetic", "kind_of_order_is_decided_in_this_method": false}, "notes_on_the_results": {"notes": ["At Ti and C, a coarser mesh of k-points may change the gradient by up to a quarter, or by 0.04 × 10²¹ V/m² where it is small.", "The remaining notes are on the crystal's structure and ground state.", "The magnetic order is undecided, since the lowest states are too close to rank with confidence. DFT often gives a metal weak moments that the real one lacks, so this one's may not be real."]}, "run_times": {"this_property": ["r²SCAN single point with electric field gradients, 2 runs (8 atoms, spin-polarised): 39 s (1,408 k-points) and 60 s (16×16×16 k-mesh) on 16 vCPUs (AMD EPYC)."]}}